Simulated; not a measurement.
{"formula": "MgHf2ZrIr4", "space_group": "R-3m", "property": "plasma frequency and Fermi velocity", "method": {"name": "r²SCAN", "program": "The DFT code and BoltzTraP2 26.3.1", "known_error": "In our tests on 28 metals, its plasma frequencies missed the measured ones by 13% in the median and were mostly too high, most of all in the magnets Fe and FeSn, at 1.7 and 2.6 times the measured."}, "notes": ["BoltzTraP2 interpolated the bands from 1030 irreducible k-points. The sums over the Fermi surface are at 300 K, without spin–orbit coupling. The plasma frequency is Drude's, unscreened. All electrons are taken to have one mean free path λ, which isn't calculated. Correlations that make electrons heavier are left out.", "These are the figures of the magnetic order that is given, and can change much with that order.", "The remaining notes are on the crystal's structure and ground state.", "The magnetic orders were compared without spin–orbit coupling, which is strong on Ir, and can change which is lowest."], "caution": "The crystal's structure or ground state is in some doubt; see the notes after the results.", "structure": {"cell": {"a": 4.587, "c": 22.472}, "sites": [["Mg", "3a", 0, 0, 0], ["Hf", "6c", 0, 0, 0.2549], ["Zr", "3b", 0, 0, 0.5], ["Ir", "6c", 0, 0, 0.1277], ["Ir", "6c", 0, 0, 0.3779]], "relaxed_in": "r²SCAN", "starting_structure": "a calculated one from the Alexandria database"}, "values": {"plasma_frequency_eV": 4.81, "rms_fermi_velocity_1e5_m_per_s": 4.61, "resistivity_times_mean_free_path_1e-16_ohm_m2": 11.2, "lowest_plasma_frequency_eV": 4.62, "highest_plasma_frequency_eV": 4.91, "resistivity_times_mean_free_path_along_best_axis_1e-16_ohm_m2": 10.9, "resistivity_times_mean_free_path_along_worst_axis_1e-16_ohm_m2": 11.9, "spin_polarisation_of_current_percent": 46}, "ground_state": {"method": "r²SCAN", "program": "dft", "energy_above_hull_meV_per_atom": 81, "magnetic_order": "ferromagnetic"}, "notes_on_the_results": {"notes": ["The plasma frequency is 4.91 eV in the ab plane and 4.62 along c, with a root mean square of 4.81.", "The resistivity times λ is 10.9 × 10⁻¹⁶ Ω m² in the ab plane and 11.9 along c, with a harmonic mean of 11.2.", "The mean plasma frequency is 4.11 eV for the majority spin and 2.50 eV for the minority spin, which add in squares. In these sums the two spins have 0.30 and 0.42 states per eV and atom, with root-mean-square velocities of 6.11 and 3.14 × 10⁵ m/s. With one relaxation time, the current's spin polarisation is 46%, in favour of the majority spin.", "The remaining notes are on the crystal's structure and ground state.", "DFT often gives a metal weak moments that the real one lacks, so this one's may not be real."]}, "run_times": {"this_property": ["r²SCAN single point with band energies, 8 runs (8 atoms, 864 k-points, spin-polarised): from 26 s (bands at 144 k-points) to 51 s (bands at 58 k-points) on 16 vCPUs, summing to 4.7 min.", "BoltzTraP2, band interpolation and Boltzmann transport, 4 runs (8 atoms, 11 bands): from 6 s (58 irreducible k-points) to 12 s (1,030 irreducible k-points) on 4 vCPUs (AMD EPYC), summing to 36 s.", "Together these used 78 vCPU-minutes."]}}